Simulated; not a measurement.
{"formula": "RbAg4Br7", "space_group": "Immm", "property": "Bader charges", "method": {"name": "r²SCAN+rVV10, with Bader's analysis of the density", "program": "our DFT code", "known_error": "In our tests on over 100 crystals, our DFT code's and VASP's mean charges of an element differed by 0.01 e in the median, and by about 0.3 e at most, in perchlorates, where our DFT code's match a calculation with all the electrons."}, "notes": ["Sites are numbered by element in the order of the structure's list, and are given only where an element's atoms differ by 0.05 e or more.", "A Bader charge is not an oxidation state: in a salt it's usually smaller, and in an alloy it also counts how the atoms share the space.", "Our own script averages the atoms' charges, and gives any maximum of the density on a bond between two like atoms of a non-metal or metalloid to those atoms.", "Electrons between the atoms, as in an electride, count as an atom's unless the density has a maximum there."], "caution": "The crystal's structure or ground state is in some doubt; see the notes after the results.", "structure": {"cell": {"a": 5.519, "b": 5.551, "c": 21.403}, "sites": [["Rb", "2a", 0, 0, 0], ["Ag", "4i", 0, 0, 0.3785], ["Ag", "4j", 0.5, 0, 0.2492], ["Br", "2c", 0.5, 0.5, 0], ["Br", "4i", 0, 0, 0.252], ["Br", "4j", 0.5, 0, 0.1172], ["Br", "4j", 0.5, 0, 0.3819]], "relaxed_in": "r²SCAN+rVV10", "starting_structure": "a calculated one from the Alexandria database"}, "values": {"mean_charges_e": {"Rb": 0.88, "Ag": 0.6, "Br": -0.47}, "charges_of_unlike_sites_e": {"Ag1": 0.63, "Ag2": 0.56, "Br1": -0.45, "Br2": -0.42, "Br3": -0.5, "Br4": -0.49}, "mean_basin_volumes_Å3": {"Rb": 30.3, "Ag": 17.9, "Br": 32.3}}, "ground_state": {"method": "r²SCAN+rVV10", "program": "our DFT code", "energy_above_hull_meV_per_atom": 10, "magnetic_order": "none"}, "notes_on_the_results": {"notes": ["The remaining notes are on the crystal's structure and ground state.", "The crystal's structure is within 0.1 Å of space group I4/mmm.", "The crystal's relaxation began in space group Imm2 with 12 atoms in the primitive cell, and ended within 0.03 Å of the higher symmetry of space group Immm.", "By the formula's charges, there are holes on its Ag or its anions, which r²SCAN+rVV10 may spread too far. So the real crystal may have moments or a gap, as most other salts with such holes do in our calculations."]}, "run_times": {"this_property": ["Our DFT code, r²SCAN+rVV10 single point with Bader charges (12 atoms, 320 k-points): 40 s on 16 vCPUs (Intel Xeon)."]}}